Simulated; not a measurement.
{"series": "F in place of the X (X is the site's own atom), at the dangling bond that H194 leaves in a stack of amorphous HfO₂ on monolayer MoS₂, and in stacks of the same bonding, by the sheet's metal", "what_changes": "the sheet's metal", "about": "These values are gathered from the members' own records, and the series may have further members that aren't given here. A pair of members is compared in the methods that have both. The methods disagree on it if two put it in opposite orders, each by more than any stated margin, and it's otherwise too close to tell if one is within that margin. Signs are counted likewise. A percentage is null where the mean size is within the margin. Agreement between methods doesn't show that they're right.", "quantities": [{"quantity": "the energy that passivation takes up, in eV, with atoms exchanged with their elements and the Fermi level at mid-gap in the material that each member names", "methods_and_checks": [{"for": ["Mo: a dangling bond on O, backed by one Hf, with monolayer MoS₂"], "about": "Plane-wave PAW DFT, with waves that fade out about a cutoff of 510 eV and end at 561, the one k-point (¼, ¼, ¼) and 0.01 eV of Gaussian smearing. The meta-GGA r²SCAN and the screened hybrid HSE06 each relaxed all the atoms, at a fixed lattice. In this stack r²SCAN has rVV10 and HSE06 has D3(BJ), and the others have no dispersion. In the model that corrects for periodic images, the sheet has its bulk crystal's permittivities over one layer's spacing, and a further 0.6 Å of vacuum, with smoothed edges, parts it from the insulator on each side. That width was fitted to the far atoms' potentials in 58 charged states of such stacks with glasses, and in five with h-BN. The learned potential PET-MAD proposed the forms. Each defect is in its lowest held charge, and a group such as OH is whole unless a note says otherwise. A layer's band edges are calculated apart, in the same functional on a k-mesh, and lined up by the potential at its inner atoms. They are the bulk material's, and lack a thin layer's confinement, though a monolayer's are those of the lone sheet. A crystal's have r²SCAN's shift from spin–orbit coupling, which nothing else has, and a glass's lie in the tails of its bands. Against 10 measured activation energies of H₂'s reaction with dangling bonds and of the H's loss, with zero-point terms, HSE06 was 0.35 eV off on average (16% of their size). That missed our marks, but beat predicting no change between like cases. The others' mean misses were: HISS 0.36 eV (17%), r²SCAN 0.39 eV (18%). At the Si and Ge of a channel, its barriers counted from H₂ in the gas were on average 0.33 eV too low (21%), and its energies to free an H atom 0.48 eV too high (18%). Some of the measured barriers count from H₂ dissolved in the oxide, which could move that first error by 0.1 eV (6%) either way. Those are all in Si, SiGe, SiC or SiO₂, and no other material's, passivant's or step's energy was checked. r²SCAN's anharmonic X–H stretches were on average 2.6% from 12 measured ones, some of them on free surfaces. That failed our check, as it did no better between like cases than predicting no change. Against 10 measured levels of dangling bonds at Si and SiC under SiO₂, HSE06 was 0.58 eV off on average (28% of the gap). That failed our check, as it did no better between like cases than predicting no change. On Si its +1/0 levels were on average 0.31 eV too low (28%), and its 0/−1 levels 0.13 eV too high (12%). On SiC those of a C adatom over a second-layer C, which may not be the measured centre, were 2.01 eV too high (62%). Against 46 measured levels of main-group defects in bulk crystals, placed in the middle of such stacks' channels, HSE06 gave a value for 43, and was 0.13 eV off on average (7% of the gap). That missed our marks, but beat predicting no change between like cases. Against 24 measured levels of transition metals placed likewise, HSE06 was 0.18 eV off on average (13% of the gap). That passed our check. Against 9 measured levels in insulators, which are less surely assigned, HSE06 gave a value for 7, and was 0.54 eV off on average (8% of the insulator's calculated gap), mostly too low. That missed our marks, but beat predicting no change between like cases. Against 36 measured valence offsets at insulators, HSE06 was 0.73 eV off on average (36% of their size), mostly too low. That missed our marks, but beat predicting no change between like cases. HSE06's isotropic hyperfine couplings were a median of 22% from 9 measured ones. That missed our marks, but beat predicting no change between like cases."}, {"for": ["W: a dangling bond on O, backed by one Hf, with monolayer WS₂"], "about": "Plane-wave PAW DFT, with waves that fade out about a cutoff of 510 eV and end at 561, the one k-point (¼, ¼, ¼) and 0.01 eV of Gaussian smearing. The meta-GGA r²SCAN and the screened hybrid HSE06 each relaxed all the atoms, at a fixed lattice. In this stack r²SCAN has rVV10 and HSE06 has D3(BJ), and the others have no dispersion. In the model that corrects for periodic images, the sheet has its bulk crystal's permittivities over one layer's spacing, and a further 0.6 Å of vacuum, with smoothed edges, parts it from the insulator on each side. That width was fitted to the far atoms' potentials in 58 charged states of such stacks with glasses, and in five with h-BN. The learned potential PET-MAD proposed the forms. Each defect is in its lowest held charge, and a group such as OH is whole unless a note says otherwise. A layer's band edges are calculated apart, in the same functional on a k-mesh, and lined up by the potential at its inner atoms. They are the bulk material's, and lack a thin layer's confinement, though a monolayer's are those of the lone sheet. A crystal's have r²SCAN's shift from spin–orbit coupling, which nothing else has, and a glass's lie in the tails of its bands. Against 10 measured activation energies of H₂'s reaction with dangling bonds and of the H's loss, with zero-point terms, HSE06 was 0.35 eV off on average (16% of their size). That missed our marks, but beat predicting no change between like cases. The others' mean misses were: HISS 0.36 eV (17%), r²SCAN 0.39 eV (18%). At the Si and Ge of a channel, its barriers counted from H₂ in the gas were on average 0.33 eV too low (21%), and its energies to free an H atom 0.48 eV too high (18%). Some of the measured barriers count from H₂ dissolved in the oxide, which could move that first error by 0.1 eV (6%) either way. Those are all in Si, SiGe, SiC or SiO₂, and no other material's, passivant's or step's energy was checked. r²SCAN's anharmonic X–H stretches were on average 2.6% from 12 measured ones, some of them on free surfaces. That failed our check, as it did no better between like cases than predicting no change. Against 10 measured levels of dangling bonds at Si and SiC under SiO₂, HSE06 was 0.58 eV off on average (28% of the gap). That failed our check, as it did no better between like cases than predicting no change. On Si its +1/0 levels were on average 0.31 eV too low (28%), and its 0/−1 levels 0.13 eV too high (12%). On SiC those of a C adatom over a second-layer C, which may not be the measured centre, were 2.01 eV too high (62%). Against 46 measured levels of main-group defects in bulk crystals, placed in the middle of such stacks' channels, HSE06 gave a value for 43, and was 0.13 eV off on average (7% of the gap). That missed our marks, but beat predicting no change between like cases. Against 24 measured levels of transition metals placed likewise, HSE06 was 0.18 eV off on average (13% of the gap). That passed our check. Against 9 measured levels in insulators, which are less surely assigned, HSE06 gave a value for 7, and was 0.54 eV off on average (8% of the insulator's calculated gap), mostly too low. That missed our marks, but beat predicting no change between like cases. Against 36 measured valence offsets at insulators, HSE06 was 0.73 eV off on average (36% of their size), mostly too low. That missed our marks, but beat predicting no change between like cases. HSE06's isotropic hyperfine couplings were a median of 22% from 9 measured ones. That missed our marks, but beat predicting no change between like cases."}], "members": [{"member": "Mo: a dangling bond on O, backed by one Hf, with monolayer MoS₂", "note": "At mid-gap HSE06 has the charge −1 when bare, and 0 with the passivant.", "HSE06": -3.55, "HISS": -3.85, "r²SCAN": -3.23}, {"member": "W: a dangling bond on O, backed by one Hf, with monolayer WS₂", "note": "At mid-gap HSE06 has the charge −1 when bare, and 0 with the passivant.", "HSE06": -3.13, "HISS": -3.39, "r²SCAN": -2.87}], "agreement": {"margin": 0.05, "all methods": {"on_each_member's_sign": {"agree": 2, "disagree": 0}, "on_each_pair's_order": {"agree": 1, "disagree": 0}}, "HISS against HSE06": {"on_each_member's_sign": {"agree": 2, "disagree": 0}, "on_each_pair's_order": {"agree": 1, "disagree": 0}, "mean_difference": -0.28, "mean_absolute_difference_as_percent_of_the_mean_size": 8.4, "mean_absolute_difference_in_changes_between_members_as_percent_of_their_mean_size": 9.5}, "r²SCAN against HSE06": {"on_each_member's_sign": {"agree": 2, "disagree": 0}, "on_each_pair's_order": {"agree": 1, "disagree": 0}, "mean_difference": 0.29, "mean_absolute_difference_as_percent_of_the_mean_size": 8.7, "mean_absolute_difference_in_changes_between_members_as_percent_of_their_mean_size": 14.3}}}]}